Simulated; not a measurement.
{"formula": "Y3ZrO6", "space_group": "R-3", "property": "refractive index and optical absorption", "method": {"name": "r²SCAN by independent particles, moved to HSE06's gap, without excitons, local fields, phonons or spin–orbit coupling", "program": "dft", "known_error": "In our tests on 54 crystals with direct gaps over 1.2 eV, it missed the refractive index measured below the gap by 3% on average, while Abbe numbers were about a quarter too high, and absorption near the edge was often only half the measured."}, "notes": ["Coordinates of k are in the reciprocal axes of the conventional cell."], "caution": "Some of these results are doubtful; see the notes after them.", "structure": {"cell": {"a": 9.476, "c": 11.17}, "sites": [["Y", "18f", 0.0368, 0.256, 0.2166], ["Zr", "3a", 0, 0, 0], ["Zr", "3b", 0, 0, 0.5], ["O", "18f", 0.0289, 0.2278, 0.4151], ["O", "18f", 0.032, 0.1871, 0.8849]], "relaxed_in": "r²SCAN", "starting_structure": "a calculated one from the Alexandria database"}, "values": {"refractive_index_at_long_wavelengths": 2.64, "electronic_permittivity": 7.39, "refractive_index_at_589_nm": 1.75, "refractive_index_at_589_nm_by_polarisation": {"across c": 2.26, "along c": 0.72}, "birefringence_at_long_wavelengths": 1.354, "birefringence_at_589_nm": 1.538, "abbe_number": null, "onset_of_direct_absorption_at_1_per_μm_eV": 1.08, "onset_above_band_gap_eV": 0.63, "onset_of_direct_absorption_at_10_per_μm_eV": 1.12, "direct_absorption_at_589_nm_per_μm": 3.6, "efficiency_of_an_ideal_solar_cell_0.5_μm_thick_by_direct_absorption_percent": 7.8}, "ground_state": {"method": "r²SCAN", "program": "dft", "energy_above_hull_meV_per_atom": 88, "magnetic_order": "none"}, "notes_on_the_results": {"notes": ["Every transition is moved up by 0.31 eV, which makes the least direct gap 1.08 eV, as in HSE06. The band gap in HSE06 is 0.45 eV, and without phonons nothing is absorbed between the two.", "The transition across r²SCAN's least direct gap, at a point near k = (0.99, −0.79, 0.25), is weak: its Kane energy 2|p|²/m is 0.19 eV, as a mean over polarisations (0.02 across c and 0.52 along c). No transition at that point up to 3.0 eV higher has a mean Kane energy of 1 eV. But absorption is strong just above that gap, so the transition across the least direct gap doesn't describe the edge.", "The polarisations' onsets lie close together: their spread, from where one reaches 1 per μm to where all do, is 0.01 eV.", "Up to 8 eV, the mean ε₂, smoothed, has peaks of 19 at 1.2 eV, 1.3 at 2.3 eV, 1.0 at 4.6 eV and 5.1 at 7.5 eV.", "Light of 589 nm lies above the direct gap, so the index there is the real part of a complex one, which we haven't tested and which can change fast with the wavelength. The mean index rises by 0.3746 from 656 to 486 nm, for an Abbe number of 2.0, which doesn't count, since the crystal absorbs at or near those wavelengths.", "The mean indices, the absorption, its onsets and the efficiency are from n and k averaged over the three principal polarisations, whose permittivities are the eigenvalues of the complex tensor. The electronic permittivity is the mean of those eigenvalues in the static limit, and so needn't be the mean index squared. At 589 nm the three polarisations have indices of 0.72, 2.26 and 2.26, and coefficients 4πk/λ of 9.7, 0.56 and 0.56 per μm. Where the polarisations differ much, a real film or powder can be far from their mean, depending on its grains' size and orientation.", "Sunlight (AM1.5G) offers 66.8 mA/cm² above the band gap of 0.45 eV, of which a film 500 nm thick on a mirror, with no reflection at its front, absorbs 44.2 by direct transitions. With only the radiative loss of a perfect absorber with that gap, a film's efficiency would be 7.8%. With so indirect a gap a real film also absorbs with a phonon's help, as silicon does, and could be far more efficient.", "The onsets share the error of HSE06's gap. In our tests on 27 semiconductors to which it gave under 1 eV, HSE06 missed the measured gap by 0.2 eV on average.", "The remaining notes are on the crystal's structure and ground state.", "In r²SCAN, a gap as narrow as this crystal's is often half the real one, or less."]}, "run_times": {"this_property": ["HSE06 single point with band energies (20 atoms, 54 k-points, bands at 3 k-points): 34 s on 16 vCPUs (AMD EPYC).", "r²SCAN single point with independent-particle optics, 2 runs (20 atoms, 112 k-points): 22 s (1 k-point for the optics, 67 empty bands) and 8.6 min (102 empty bands) on 4 vCPUs (AMD EPYC).", "Together these used 45 vCPU-minutes."]}}